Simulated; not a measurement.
{"formula": "KCuHfSe2S", "space_group": "Cmcm", "property": "phonon spectrum", "method": {"name": "harmonic phonons by finite displacements in r²SCAN", "program": "The DFT code for the forces and phonopy 4.13 for the interpolation, with our own scripts for the force constants and sums", "known_error": "In our tests of r²SCAN on insulators without moments, the highest optical frequency at Γ, without any longitudinal shift, was typically 1.3% from the measured one (91 crystals) and the entropy at 298 K 1.2% (62), with nine in ten within about 6 and 4%, but one soft polar mode was 30% too low."}, "notes": ["The force constants are from frozen waves at 6 distinct wavevectors, on a superlattice that is at least 7 Å across.", "The LO–TO splitting is from Born charges and ε∞ found by perturbation theory with r²SCAN.", "On a superlattice under 10 Å across the displacements may be off by 5% or more, since it has few of the long waves on which they rest.", "The sums over the modes are given whether or not the crystal survives to each temperature, and leave out anharmonicity and thermal expansion.", "An instability between the calculated wavevectors could be missed, as could a weak one to a uniform strain.", "The Debye temperature is that of a Debye spectrum with the same mean frequency, and can lie far from the usual one, which rests on the sound waves.", "The dispersion's lines are in the reciprocal axes of the conventional cell, and run from Γ up to the wave that doubles the primitive cell. A point with * is interpolated, which is least sure for the lowest branches, and can make a real mode imaginary. At ζ = 0 the longitudinal modes have their shift for that direction. On a superlattice under 10 Å across, a low mode with * can be off by half or more, as one was in our test of HfVGe.", "Wavevectors q are in the reciprocal axes of the conventional cell. After ≡ comes the shortest equivalent one.", "The values leave out spin–orbit coupling.", "The remaining notes are on the crystal's structure and ground state.", "r²SCAN puts Cu's and Ag's filled d levels too high, so such a compound's gap is typically 0.6 to 1.1 eV too narrow, and can close."], "values": {"has_imaginary_modes": false, "highest_frequency_cm-1": 319, "optical_frequencies_at_gamma_cm-1": [40, 48, 61, 65, 70, 74, 84, 90, 92, 93, 96, 103, 108, 110, 118, 119, 126, 138, 142, 164, 167, 176, 184, 197, 204, 209, 215, 242, 263, 264, 265, 265, 319], "frequencies_at_zone_boundary_cm-1": {"q = (1, 0, 0) ≡ (0, 1, 0)": [25, 28, 45, 49, 51, 57, 60, 72, 72, 80, 80, 82, 89, 94, 103, 111, 111, 119, 137, 137, 138, 141, 166, 168, 176, 186, 204, 205, 212, 217, 242, 264, 265, 265, 271, 316], "q = (0, 0, 1/2)": [34, 34, 35, 35, 65, 65, 73, 73, 85, 85, 86, 86, 100, 100, 103, 103, 115, 115, 119, 119, 140, 140, 170, 170, 185, 185, 209, 209, 212, 212, 264, 264, 264, 264, 310, 310], "q = (1/2, 1/2, 0)": [39, 57, 62, 69, 78, 78, 84, 84, 99, 104, 106, 107, 107, 110, 113, 117, 129, 141, 150, 156, 157, 157, 165, 168, 178, 180, 194, 204, 210, 214, 221, 253, 259, 290, 293, 305], "q = (1, 0, 1/2) ≡ (0, 1, 1/2)": [40, 40, 41, 41, 66, 66, 70, 70, 84, 84, 86, 86, 100, 100, 100, 100, 109, 109, 127, 127, 139, 139, 169, 169, 184, 184, 207, 207, 218, 218, 264, 264, 265, 265, 299, 299], "q = (1/2, 1/2, 1/2)": [60, 60, 77, 77, 82, 82, 85, 85, 95, 95, 101, 101, 109, 109, 110, 110, 135, 135, 153, 153, 156, 156, 172, 172, 173, 173, 198, 198, 213, 213, 254, 254, 278, 278, 291, 291]}, "dispersion_cm-1": {"(ζ, 0, 0)": {"ζ = 0": [0, 0, 0, 40, 48, 64, 65, 70, 74, 90, 90, 92, 93, 96, 108, 110, 118, 119, 126, 138, 142, 164, 167, 177, 184, 190, 197, 204, 209, 215, 241, 263, 264, 265, 270, 319], "ζ = 1/2*": [39, 58, 62, 69, 78, 80, 82, 84, 99, 104, 105, 105, 108, 112, 113, 114, 134, 138, 150, 156, 156, 158, 165, 168, 178, 180, 194, 204, 210, 214, 221, 253, 259, 290, 293, 305], "ζ = 1": [25, 28, 45, 49, 51, 57, 60, 72, 72, 80, 80, 82, 89, 94, 103, 111, 111, 119, 137, 137, 138, 141, 166, 168, 176, 186, 204, 205, 212, 217, 242, 264, 265, 265, 271, 316]}, "(0, ζ, 0)": {"ζ = 0": [0, 0, 0, 40, 48, 61, 65, 70, 74, 84, 90, 92, 93, 96, 103, 108, 110, 118, 124, 138, 142, 144, 164, 167, 177, 189, 197, 204, 215, 217, 241, 263, 264, 265, 273, 319], "ζ = 1/2*": [19, 20, 31, 44, 48, 60, 60, 71, 73, 84, 86, 88, 89, 94, 103, 109, 111, 119, 131, 138, 141, 141, 165, 168, 176, 187, 201, 204, 214, 217, 242, 263, 264, 265, 272, 317], "ζ = 1": [25, 28, 45, 49, 51, 57, 60, 72, 72, 80, 80, 82, 89, 94, 103, 111, 111, 119, 137, 137, 138, 141, 166, 168, 176, 186, 204, 205, 212, 217, 242, 264, 265, 265, 271, 316]}, "(0, 0, ζ)": {"ζ = 0": [0, 0, 0, 48, 61, 61, 70, 74, 82, 84, 90, 92, 93, 96, 103, 108, 118, 119, 121, 126, 138, 142, 164, 177, 183, 184, 204, 209, 213, 215, 263, 264, 265, 265, 297, 319], "ζ = 1/4*": [17, 19, 41, 45, 51, 62, 68, 79, 85, 88, 89, 90, 92, 96, 102, 110, 115, 118, 120, 121, 139, 142, 166, 175, 184, 185, 205, 209, 213, 214, 263, 264, 265, 265, 302, 317], "ζ = 1/2": [34, 34, 35, 35, 65, 65, 73, 73, 85, 85, 86, 86, 100, 100, 103, 103, 115, 115, 119, 119, 140, 140, 170, 170, 185, 185, 209, 209, 212, 212, 264, 264, 264, 264, 310, 310]}}, "density_of_states": {"bin_width_cm-1": 20, "percent_of_modes": [0, 2, 6, 11, 13, 16, 5, 8, 9, 4, 9, 1, 4, 6, 4, 2]}, "mean_frequency_cm-1": 147, "mean_frequency_by_element_cm-1": {"K": 108, "Cu": 126, "Hf": 100, "Se": 149, "S": 252}, "debye_temperature_of_the_mean_frequency_K": 283, "widest_gap_cm-1": 0, "zero_point_energy_meV_per_atom": 27.4, "vibrational_free_energy_meV_per_atom": {"50 K": 27, "100 K": 22, "200 K": -1, "298 K": -34, "600 K": -180, "1000 K": -434}, "vibrational_entropy_J_per_K_mol_atoms": {"50 K": 4.9, "100 K": 14.1, "200 K": 28.1, "298 K": 37.3, "600 K": 54.3, "1000 K": 66.9}, "isochoric_heat_capacity_J_per_K_mol_atoms": {"50 K": 9.2, "100 K": 17.2, "200 K": 22.4, "298 K": 23.7, "600 K": 24.6, "1000 K": 24.8}, "isochoric_specific_heat_at_298_K_J_per_g_K": 0.302, "mean_on_site_force_constant_N_per_m": {"K": 28, "Cu": 74, "Hf": 133, "Se": 116, "S": 127}, "rms_displacement_along_one_axis_at_298_K_Å": {"K": 0.138, "Cu": 0.119, "Hf": 0.096, "Se": 0.092, "S": 0.093}, "rms_displacement_along_one_axis_at_0_K_Å": {"K": 0.065, "Cu": 0.052, "Hf": 0.035, "Se": 0.042, "S": 0.05}, "rms_displacement_by_axis_at_298_K_Å": {"K": {"a": 0.134, "b": 0.136, "c": 0.145}, "Cu": {"a": 0.127, "b": 0.124, "c": 0.106}, "Hf": {"a": 0.081, "b": 0.103, "c": 0.102}, "Se": {"a": 0.088, "b": 0.093, "c": 0.094}, "S": {"a": 0.092, "b": 0.106, "c": 0.078}}}, "structure": {"cell": {"a": 3.83, "b": 14.462, "c": 9.894}, "sites": [["K", "4c", 0, 0.2625, 0.25], ["Cu", "4c", 0, 0.5337, 0.25], ["Hf", "4a", 0, 0, 0], ["Se", "8f", 0, 0.3735, 0.5486], ["S", "4c", 0, 0.9434, 0.25]], "relaxed_in": "r²SCAN", "starting_structure": "a calculated one from the Open Quantum Materials Database"}, "ground_state": {"method": "r²SCAN", "program": "dft", "energy_above_hull_meV_per_atom": 0, "magnetic_order": "none"}, "notes_on_the_results": {"notes": ["The optical frequencies at Γ are without the shift of the longitudinal modes, which takes none above the highest.", "The zone's boundary is listed only where a wave doubles the cell. The softest mode there has 80% of its kinetic energy on Hf and 11% on Se, and moves the atoms mostly along c. Hf moves furthest.", "The spectrum has no gap wider than 6 cm⁻¹."]}, "run_times": {"this_property": ["r²SCAN single point, 55 runs: from 32 s (12 atoms, 256 k-points) to 2.4 min (24 atoms, 128 k-points) on 16 vCPUs (Intel Xeon), summing to 82 min.", "r²SCAN DFPT permittivity and Born charges with their ground state (12 atoms, 144 k-points, 972-point k-mesh for the density and further k-points of its own for the field's response): 5.5 min on 16 vCPUs (Intel Xeon).", "phonopy, phonon spectrum and thermal properties from given force constants (12 atoms): 5 s on 4 vCPUs (Intel Xeon).", "phonopy, phonon density of states from given force constants (12 atoms): 2 s on 4 vCPUs (Intel Xeon).", "phonopy, phonon dispersion from given force constants (12 atoms): 1 s on 4 vCPUs (Intel Xeon).", "Together these used 23 vCPU-hours."]}}